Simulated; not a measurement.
{"formula": "As2Se3", "space_group": "C2/m", "property": "a dopant's or impurity's charge states, levels and formation energy", "of": {"defect": "Y on As's site", "site": ["As", "4i", 0.2954, 0, 0.8623]}, "series": ["Guests on As's site in As2Se3 (C2/m)", "Y on As's site in different crystals"], "results": {"r²SCAN+rVV10": {"method": {"name": "r²SCAN+rVV10 supercell at one k-point, searched from several starting structures in PBEsol, corrected for its size, and set against HSE06's band edges, with the energies of the states that are stable or nearly so from a larger supercell of 100 atoms at four k-points", "program": "VASP 6.6.1 for the supercells and the alignment of the band edges, and our DFT code for the host's permittivities, gap in HSE06 and competing phases, with our own scripts for the search, the relaxations and the size correction", "known_error": "As it's run here, against 16 measured levels of s and p elements on a site (12 in Si or Ge), this method was 0.09 eV off on average, or 7% of the gap (34% at worst), where guessing mid-gap is 31% off. That passed our mark. It gave no value for 2 more. For impurities of all sorts it missed our pass mark in Ge, since it lacked over a fifth of the levels and it often mistook the change from one guest to another: 29 levels were 24% of the gap off on average, and mostly too high. The tests of the method as it's run here weren't blind: the calculation, and our rules for which values count, were refined after results on those cases had been seen, though nothing was fitted to them. Formation energies were checked only for 8 interstitial 3d metals in Si, and were 0.43 eV (16%) from measured ones on average, and mostly too low.", "formation_energies": "They are VASP's, all lowered by 0.02 eV, which is our DFT code's difference from it on single points at a charge of 0, each with its own elements. That is because VASP's PAW files here are lighter."}, "values": {"host_band_gap_in_HSE06_eV": 1.06, "stable_charges": [0], "further_charges_may_be_stable": true, "transition_levels": [], "formation_energy_with_fermi_level_at_valence_band_top_eV": {"0": 0.4}, "formation_energy_with_fermi_level_in_mid_gap_eV": 0.4, "growth_for_these_energies": {"favours_the_defect": "most", "chemical_potentials_from_elements_at_0_K_eV": {"Y": -5.19, "As": 0.0}, "in_equilibrium_with": ["elemental As", "solid Y₈Se₁₅ (structure by analogy)"]}}, "bader_charges": {"method": "Bader's partition of r²SCAN+rVV10's density in our DFT code, on VASP's structures and spins, in units of e. They are usually much smaller than formal charges.", "by_the_cell's_charge": {"0": {"guest": 1.91, "atom_that_it_replaces": 0.66, "nearest_neighbours": [{"element": "Se", "count": 6, "mean_charge": -0.61, "in_the_perfect_crystal": -0.4}]}, "−2": {"guest": 1.87, "atom_that_it_replaces": 0.66, "nearest_neighbours": [{"element": "Se", "count": 6, "mean_charge": -0.67, "in_the_perfect_crystal": -0.4}]}}}, "second_code": {"method": "Our DFT code repeated the stable states in r²SCAN+rVV10 as single points on VASP's structures and spins, with its own PAW files and its own energies of the elements. It then searched each for a lower electronic state, with the spin free and the atoms held. The structures, the band edges, any change in a larger supercell and any hydrogen-like estimate are taken from the first calculation, so those aren't checked.", "formation_energy_from_the_elements_in_mid_gap": {"VASP_eV": -4.77, "dft_eV": -4.79, "difference_as_percent": -0.4}, "search_by_charge": {"0": "It found no state more than 0.05 eV lower.", "−2": "It found no state more than 0.05 eV lower."}}}, "HSE06": {"method": {"name": "HSE06 supercell at one k-point, with the atoms relaxed from where r²SCAN+rVV10 left them after a search in PBEsol, and also from where the other hybrid did, and corrected for its size, with r²SCAN+rVV10's changes of energy in a larger supercell of 100 atoms at four k-points", "program": "Our DFT code, after the semilocal runs in VASP 6.6.1, with our own scripts for the search, the relaxations and the size correction", "known_error": "As it's run here, against 18 measured levels of s and p elements on a site (13 in Si or Ge), this method was 0.08 eV off on average, or 9% of the gap (36% at worst), and mostly too high, where guessing mid-gap is 32% off. That passed our mark. For impurities of all sorts it missed our pass mark in Ge, since it lacked over a fifth of the levels and it often mistook the change from one guest to another: 30 levels were 24% of the gap off on average, and mostly too high. The tests of the method as it's run here weren't blind: the calculation, and our rules for which values count, were refined after results on those cases had been seen, though nothing was fitted to them."}, "values": {"host_band_gap_eV": 1.02, "stable_charges": null, "transition_levels": [{"charges": "0/-2", "above_valence_band_eV": null, "below_conduction_band_eV": null}]}}, "DD-RSH-CAM": {"method": {"name": "DD-RSH-CAM supercell at one k-point, with the atoms relaxed from where r²SCAN+rVV10 left them after a search in PBEsol, and also from where the other hybrid did, and corrected for its size, with r²SCAN+rVV10's changes of energy in a larger supercell of 100 atoms at four k-points", "program": "Our DFT code, after the semilocal runs in VASP 6.6.1, with our own scripts for the search, the relaxations and the size correction", "known_error": "As it's run here, against 16 measured levels of s and p elements on a site (13 in Si or Ge), this method was 0.10 eV off on average, or 10% of the gap (42% at worst), and mostly too high, where guessing mid-gap is 31% off. That passed our mark. It gave no value for 2 more. For impurities of all sorts it missed our pass mark in Ge, since it lacked over a fifth of the levels and it often mistook the change from one guest to another: 30 levels were 23% of the gap off on average, and mostly too high. The tests of the method as it's run here weren't blind: the calculation, and our rules for which values count, were refined after results on those cases had been seen, though nothing was fitted to them."}, "values": {"host_band_gap_eV": 0.94, "stable_charges": null, "transition_levels": [{"charges": "0/-2", "above_valence_band_eV": null, "below_conduction_band_eV": null}]}}}, "formation_energy_from_the_elements_in_mid_gap": {"about": "The guest comes from its element at 0 K, and any atom that it replaces returns to its own, so no compound limits their chemical potentials. The Fermi level is in the middle of HSE06's gap, and each method has its own lowest charge there. The elements have r²SCAN's structures and magnetic orders in each method, but for weak moments and moves worth under 0.05 eV, and any change that r²SCAN found in a larger supercell is added in each. Unless it's noted otherwise, the r²SCAN and rev-vdW-DF2 values are VASP's, shifted by our DFT code's difference from it on single points in r²SCAN. The HSE06 value comes from the same code and supercells as its levels, with no dispersion forces. The rev-vdW-DF2 value comes from single points in VASP on r²SCAN's structures and spins, at each charge within 0.5 eV of the lowest in r²SCAN. HSE06's and rev-vdW-DF2's formation energies haven't been checked against measurements.", "r²SCAN+rVV10": {"program": "VASP, shifted towards our DFT code", "charge": 0, "energy_eV": -4.79}, "HSE06": {"no_value": "It isn't settled in this method."}, "rev-vdW-DF2": {"program": "VASP, shifted towards our DFT code", "charge": 0, "energy_eV": -4.12}, "agreement": {"on_the_sign": "they agree", "spread_eV": 0.67, "spread_as_percent_of_the_mean_size": 15}}, "explaining_quantities": {"about": "These are for the first supercell, and the charges that came out stable, except those whose energy is only an estimate. Each functional relaxes from the last one's structure, and stops once it's predicted to gain under 8 meV more (16 in r²SCAN, after its first step), so distances may be a few hundredths of an Å off its own minimum, or still the last one's. One k-point can split bonds that should be equal, by as much as 6% for a soft centre in a narrow gap, and so a splitting of that size doesn't show a real distortion. A guest's move off its site may be false too. Orbitals are Kohn–Sham ones at the supercell's one k-point, which misses the band edges, and count from that functional's own valence-band top with no correction for the cell's charge, so they aren't transition levels. The nearest atoms needn't all be bonded.", "host_band_edges_on_r²SCAN+rVV10's_structure_with_the_mean_potentials_aligned": {"r²SCAN+rVV10": {"valence_band_top_eV": 0.0, "conduction_band_bottom_eV": 0.74}, "HSE06": {"valence_band_top_eV": -0.15, "conduction_band_bottom_eV": 0.91}}, "host_static_permittivity_in_r²SCAN_principal_values": [13.2, 77.5, 100.7], "r²SCAN+rVV10": {"moments_and_shares": "within VASP's atomic spheres", "nearest_atoms_of_the_replaced_atom_Å": {"Se": [2.53, 2.61, 2.61, 2.76, 2.76, 2.83]}, "by_charge": {"0": {"nearest_atoms_Å": {"Se": [2.81, 2.81, 2.82, 2.83, 2.84, 2.84]}, "guest_off_its_site_Å": 0.18, "largest_move_of_a_host_atom_Å": 0.26, "the_cell's_moment_μB": 0, "highest_filled_orbital": {"eV": -0.17, "percent_on_the_guest": 1}, "lowest_empty_orbital": {"eV": 1.0, "percent_on_the_guest": 1}}, "-2": {"is_settled": false, "nearest_atoms_Å": {"Se": [2.77, 2.8, 2.81, 2.82, 2.83, 2.86]}, "guest_off_its_site_Å": 0.19, "largest_move_of_a_host_atom_Å": 0.79, "the_cell's_moment_μB": 0, "highest_filled_orbital": {"eV": 0.19, "percent_on_the_guest": 2}, "lowest_empty_orbital": {"eV": 1.05, "percent_on_the_guest": 1}}}}, "HSE06": {"moments_and_shares": "Hirshfeld's and Voronoi's, in our DFT code", "nearest_atoms_of_the_replaced_atom_Å": {"Se": [2.51, 2.6, 2.6, 2.76, 2.76, 2.83]}, "by_charge": {"0": {"is_settled": false, "nearest_atoms_Å": {"Se": [2.8, 2.82, 2.82, 2.82, 2.82, 2.83]}, "guest_off_its_site_Å": 0.19, "largest_move_of_a_host_atom_Å": 0.27, "the_cell's_moment_μB": 0, "highest_filled_orbital": {"eV": -0.2, "percent_on_the_guest": 1}, "lowest_empty_orbital": {"eV": 1.36, "percent_on_the_guest": 1}}, "-2": {"is_settled": false, "nearest_atoms_Å": {"Se": [2.78, 2.79, 2.81, 2.81, 2.82, 2.84]}, "guest_off_its_site_Å": 0.25, "largest_move_of_a_host_atom_Å": 0.93, "the_cell's_moment_μB": 0, "highest_filled_orbital": {"eV": 0.06, "percent_on_the_guest": 1}, "lowest_empty_orbital": {"eV": 1.39, "percent_on_the_guest": 1}}}}, "DD-RSH-CAM": {"moments_and_shares": "Hirshfeld's and Voronoi's, in our DFT code", "nearest_atoms_of_the_replaced_atom_Å": {"Se": [2.52, 2.6, 2.6, 2.76, 2.76, 2.82]}, "by_charge": {"0": {"is_settled": false, "nearest_atoms_Å": {"Se": [2.8, 2.82, 2.82, 2.82, 2.83, 2.83]}, "guest_off_its_site_Å": 0.18, "largest_move_of_a_host_atom_Å": 0.27, "the_cell's_moment_μB": 0, "highest_filled_orbital": {"eV": -0.19, "percent_on_the_guest": 1}, "lowest_empty_orbital": {"eV": 1.28, "percent_on_the_guest": 1}}, "-2": {"is_settled": false, "nearest_atoms_Å": {"Se": [2.78, 2.8, 2.81, 2.82, 2.82, 2.83]}, "guest_off_its_site_Å": 0.24, "largest_move_of_a_host_atom_Å": 0.92, "the_cell's_moment_μB": 0, "highest_filled_orbital": {"eV": 0.1, "percent_on_the_guest": 1}, "lowest_empty_orbital": {"eV": 1.29, "percent_on_the_guest": 1}}}}}, "structure": {"host": {"relaxed_in": "r²SCAN+rVV10", "relaxed_by": "our DFT code", "cell": {"a": 13.681, "b": 3.733, "c": 9.505, "beta": 94.74}, "sites": [["As", "4i", 0.1153, 0, 0.4327], ["As", "4i", 0.2954, 0, 0.8623], ["Se", "4i", 0.131, 0, 0.966], ["Se", "4i", 0.2728, 0, 0.3345], ["Se", "4i", 0.4666, 0, 0.7111]], "starting_structure": "a measured one from the Crystallography Open Database"}, "defect_in_r²SCAN+rVV10": {"supercell_vectors_Å": [[-0.808, 0.0, 9.471], [6.841, -9.333, 0.016], [6.841, 9.333, 0.016]], "the_16_nearest_atoms_from_the_guest_by_charge_Å": {"0": [["Se", 0.8, -1.99, 1.82], ["Se", 0.81, 1.99, 1.81], ["Se", -2.53, 0.0, 1.24], ["Se", 2.35, 0.0, -1.58], ["Se", -0.96, -1.93, -1.85], ["Se", -0.96, 1.93, -1.85], ["As", 1.25, -1.95, -2.8], ["As", 1.25, 1.95, -2.8], ["As", -1.57, -1.85, 2.71], ["As", -1.57, 1.85, 2.7], ["As", -0.1, -3.8, 0.14], ["As", -0.1, 3.8, 0.14], ["Se", -2.45, -3.7, 1.07], ["Se", -2.44, 3.71, 1.08], ["As", -2.29, 0.0, -3.99], ["Se", 2.32, -3.74, -1.39]], "-2, not settled": [["Se", -1.18, 1.9, -1.64], ["Se", -2.43, 0.0, 1.4], ["Se", 0.9, 1.96, 1.8], ["Se", -0.84, -1.96, -1.84], ["Se", 0.92, -1.97, 1.81], ["Se", 2.43, -0.05, -1.5], ["As", -1.47, -1.92, 2.73], ["As", 1.43, -1.97, -2.72], ["As", -1.42, 1.84, 2.84], ["As", -0.08, 3.72, 0.09], ["As", -0.01, -3.85, 0.26], ["As", 1.46, 1.92, -3.02], ["As", -1.98, 0.01, -3.77], ["Se", -2.33, -3.64, 1.14], ["Se", -2.36, 3.69, 1.23], ["Se", 2.36, 3.7, -1.4]]}}}, "notes": {"on all the methods": ["Charges from +2 to −2 were calculated, in a supercell of 50 atoms whose images lie 9.5 Å apart. There, at one mean-value k-point, away from Γ, VASP relaxed 69 defect structures with PBEsol, and then, with r²SCAN+rVV10, the best at each charge that the defect held. A relaxation stops, often at its first step in the second functional, once it is predicted to gain under 4 meV more in the first or 8 meV in the second (16 after its first step), and that gain is counted. One that runs out of steps may have up to 50 meV left. The size correction (after Kumagai and Oba) uses a static permittivity of 13 to 101 by axis. Of the structures in PBEsol, 16 began from random distortions on the reported site, at charges of 0 and −2, and five of these came to no usable end. Where PBEsol left other forms near the best there, the lowest few were relaxed in r²SCAN+rVV10 too. That stage, with its finds carried to nearby charges, lowered the first supercell's own state by 0.23 eV at −2. Since the first supercell's size can decide between close structures, two more of them, at a charge of −2, were relaxed in r²SCAN+rVV10 in a larger one too. No clearly lower state came of that. Each of two sites of As had its own search through the charges. The numbers here are for the site As2, on which the defect costs least in r²SCAN+rVV10, to within 0.1 eV, in mid-gap.", "The levels on the other site are only for information, and are from r²SCAN+rVV10's energies in the first supercell, counted from HSE06's valence-band top. On As1 it costs 0.16 eV more in mid-gap, and has no level in the gap.", "An electron that might trap itself beside it wasn't sought.", "This Y has its usual valence at a charge of 0, so at −2 the last electrons may be trapped on the host's atoms beside it.", "Only the nearest neighbours are listed, so longer bonds may be left out.", "An element's sites are numbered in the order in which the structure lists them.", "Every value leaves out spin–orbit coupling, which in r²SCAN+rVV10 hardly changes the host's gap.", "The host was relaxed with its symmetry kept. On a coarser k-mesh that both codes took, VASP's gap with the supercell's PAW files differs from our DFT code's in HSE06 by −0.013 eV (−1.2%), and in DD-RSH-CAM by +0.009 eV (+0.9%).", "DD-RSH-CAM's share of exact exchange comes from the electronic permittivity in r²SCAN, and wasn't made self-consistent. Fitted to the screening in the random-phase approximation on r²SCAN's bands, its inverse range is 1.22 Å⁻¹.", "The search can still miss a lower structure. In 91 settled defects of a random sample, twelve further random starting structures at each charge that they held lowered the least energy at some Fermi level by over 0.1 eV in 11, in r²SCAN's first supercell. The median of those falls was 0.4 eV (17% of the gap), and the largest 1.9 eV. Counting unstable charges too, 27 of 424 states fell by over 0.1 eV. This record's values include no such further random structures.", "At a charge of −2, the stage with random starts replaced the search's earlier state, for a gain of under 0.5 eV. That earlier state may not have gone on to any larger supercell or hybrid, where it could be the lower. ", "To scale any error here, 0.1 eV is 9.4% of this crystal's gap in HSE06. The tests and other runs of ours that the methods' notes cite mostly used earlier builds of the programs."], "on r²SCAN+rVV10": ["Aligned by the mean electrostatic potential, HSE06's valence-band top lies 0.15 eV below r²SCAN+rVV10's, and its conduction-band bottom 0.17 eV above r²SCAN+rVV10's, whose gap is 0.74 eV with the supercell's settings. Unless it is said below, a deep level stays put while those edges move, so its depth changes by that edge's shift.", "With r²SCAN+rVV10, VASP also relaxed the states that are stable or nearly so in a larger supercell, of 100 atoms whose images lie 13.7 Å apart, and corrected them likewise. That changed their energies by +0.17 eV at 0 and +0.18 eV at −2. In that cell they and the perfect crystal were last relaxed with four k-points in place of one, which by itself changed their energies by up to 0.06 eV. The results include those changes, while the structures are the first cell's. Any other charge takes the change of the nearest one that was repeated. Counting from the valence-band top, the first cell alone gave (0/−2) unsettled at 0.92 eV. A still larger cell might move the formation energy by up to as much again, either way.", "No positive state was found to be stable in the gap (though the crossing (+2/0) lies only 0.29 eV inside the valence band).", "At a charge of 0, it has 6 Se at 2.81 to 2.84 Å, where As had 6 Se at 2.53 to 2.85 Å. At a charge of −2, it has 6 Se at 2.77 to 2.86 Å, where As had 6 Se at 2.53 to 2.85 Å, and one As atom has moved 0.8 Å towards the defect's site.", "At a charge of +2 it or the atoms near it can rearrange, but the best such structure that was found misses being stable by 0.57 eV where it comes nearest: it has 6 Se at 2.74 to 2.85 Å, where As had 6 Se at 2.53 to 2.85 Å, and lies 0.5 Å off the site, and two Se have formed a bond of 2.44 Å.", "These further numbers aren't settled. With a calculated band mass of 0.57 free-electron masses, a hydrogen-like model would bind the hole at a charge of −1 by roughly 0.014 eV.", "At a charge of −2, but for the move of the conduction-band bottom to HSE06's, electrons are bound hardly more deeply than in the perfect crystal, if at all, and may lie on the host. So that charge isn't counted. Whether a charge more negative than 0 is stable isn't known, since that turns on an energy that this method can't give.", "These numbers aren't settled, and are only for information. With the Fermi level at the valence-band top, the formation energy came out at 2.25 eV at a charge of −2. Counted from the valence-band top, the runs put the level (0/−2) at 0.92 eV.", "The chemical potentials rest on energies at 0 K in r²SCAN+rVV10, by our DFT code, of the elements, the host and any competing phases, each relaxed within its symmetry and searched for lower magnetic states in small cells. Those phases were picked from lists of known and predicted crystals by earlier calculations and learned potentials' estimates, so one may have been missed. Unmeasured cells that seem to be only the host with a little of the guest weren't counted.", "The potentials depend on a compound of which our lists have no measured structure. If it isn't really so stable, the defect would usually cost less.", "By these energies, which may misrank them, this crystal lies at least 14 meV per atom above another form of its formula. Competing phases that are at least four fifths that formula were raised by as much for that part of their atoms, or that difference would count many times over."], "on HSE06": ["Our DFT code then relaxed the perfect cell and four of the defect's structures in HSE06, on the same lattice but without dispersion forces. The perfect cell's atoms moved by up to 0.03 Å, which gained 0.09 eV, and the defect's structures were given the same moves beforehand. The valence-band top and the gap of 1.02 eV are HSE06's by our DFT code for the crystal's own cell, whose atoms were relaxed likewise, but on a k-mesh and with its symmetry kept. That narrowed the gap by 0.04 eV.", "The study in r²SCAN has these doubts. At a charge of −2, but for the move of the conduction-band bottom to HSE06's, electrons are bound hardly more deeply than in the perfect crystal, if at all, and may lie on the host. So that charge isn't counted. Whether a charge more negative than 0 is stable isn't known, since that turns on an energy that this method can't give. The hybrid started only from its structures and what those became in the other hybrid, so a level beside a charge of −2 isn't settled here either.", "At each structure's end our DFT code searched for a lower electronic state, with the net spin free. The atoms were held in that search, so it can miss a state that is lower only once they have moved. For the states that count it found none more than 0.03 eV lower.", "At a charge of −2 the defect was also relaxed from the structure and spin that it has in DD-RSH-CAM, which gave no clearly lower state that it holds tightly.", "With r²SCAN+rVV10, VASP also relaxed the states that are stable or nearly so in a larger supercell, of 100 atoms whose images lie 13.7 Å apart, and corrected them likewise. That changed their energies by +0.17 eV at 0 and +0.18 eV at −2. In that cell they and the perfect crystal were last relaxed with four k-points in place of one, which by itself changed their energies by up to 0.06 eV. HSE06 wasn't run in that cell, and its energies at those charges are given the same changes. Any other charge takes the change of the nearest one that was repeated.", "As the Fermi level rises through the gap, the defect's charge seems to go from 0 to −2. (0/−2) isn't settled: at a charge of −1, its hole might trap itself in so polar a crystal, and no distortion that would trap it was calculated. Whatever that state's energy, the charges 0 and −2 cross 0.93 eV above the valence-band top and 0.09 eV below the conduction-band bottom. The charge of 0 may not be stable at all, since the state at a charge of −1 may lie lower. No positive state was found to be stable in the gap (though the crossing (+2/0) lies only 0.17 eV inside the valence band).", "Counting from the valence-band top, the study from r²SCAN+rVV10's energies, in HSE06's gap of 1.06 eV on r²SCAN's structure, has (0/−2) unsettled at 0.92 eV. Not all of that study's levels are settled.", "At a charge of 0, it has 6 Se at 2.80 to 2.83 Å, where As had 6 Se at 2.51 to 2.85 Å. At a charge of −2, it has 6 Se at 2.78 to 2.84 Å, where As had 6 Se at 2.51 to 2.85 Å, and lies 0.3 Å off the site, and one As atom has moved 0.9 Å towards the defect's site.", "At a charge of +2 it can rearrange, but the best such structure that was found misses being stable by 0.34 eV where it comes nearest: it has 6 Se at 2.75 to 2.84 Å, where As had 6 Se at 2.51 to 2.85 Å, and lies 0.5 Å off the site, and 2 Se atoms have moved 0.7 Å off their sites, and two Se have formed a bond of 2.40 Å.", "The defect's own relaxation in HSE06 gained 0.05 eV at +2, 0.02 eV at 0 and 0.14 eV at −2."], "on DD-RSH-CAM": ["Our DFT code then relaxed the perfect cell and four of the defect's structures in DD-RSH-CAM, on the same lattice but without dispersion forces. The perfect cell's atoms moved by up to 0.02 Å, which gained 0.05 eV, and the defect's structures were given the same moves beforehand. The valence-band top and the gap of 0.94 eV are DD-RSH-CAM's by our DFT code for the crystal's own cell, whose atoms were relaxed likewise, but on a k-mesh and with its symmetry kept. That narrowed the gap by 0.02 eV. DD-RSH-CAM's share of exact exchange falls from 100% at short range to 6% at long range, which is the inverse of the crystal's electronic permittivity, and is half way between at 0.4 Å.", "The study in r²SCAN has these doubts. At a charge of −2, but for the move of the conduction-band bottom to HSE06's, electrons are bound hardly more deeply than in the perfect crystal, if at all, and may lie on the host. So that charge isn't counted. Whether a charge more negative than 0 is stable isn't known, since that turns on an energy that this method can't give. The hybrid started only from its structures and what those became in the other hybrid, so a level beside a charge of −2 isn't settled here either.", "At each structure's end our DFT code searched for a lower electronic state, with the net spin free. The atoms were held in that search, so it can miss a state that is lower only once they have moved. For the states that count it found none more than 0.03 eV lower.", "At a charge of −2 the defect was also relaxed from the structure and spin that it has in HSE06, which gave the state that counts, whose gain on relaxing is from there.", "With r²SCAN+rVV10, VASP also relaxed the states that are stable or nearly so in a larger supercell, of 100 atoms whose images lie 13.7 Å apart, and corrected them likewise. That changed their energies by +0.17 eV at 0 and +0.18 eV at −2. In that cell they and the perfect crystal were last relaxed with four k-points in place of one, which by itself changed their energies by up to 0.06 eV. DD-RSH-CAM wasn't run in that cell, and its energies at those charges are given the same changes. Any other charge takes the change of the nearest one that was repeated.", "As the Fermi level rises through the gap, the defect's charge seems to go from 0 to −2. (0/−2) isn't settled: at a charge of −1, its hole might trap itself in so polar a crystal, and no distortion that would trap it was calculated. Whatever that state's energy, the charges 0 and −2 cross 0.89 eV above the valence-band top and 0.04 eV below the conduction-band bottom. The charge of 0 may not be stable at all, since the state at a charge of −1 may lie lower. No positive state was found to be stable in the gap (though the crossing (+2/0) lies only 0.25 eV inside the valence band).", "Counting from the valence-band top, the study from r²SCAN+rVV10's energies, in HSE06's gap of 1.1 eV, has (0/−2) unsettled at 0.92 eV. Not all of that study's levels are settled.", "At a charge of 0, it has 6 Se at 2.80 to 2.83 Å, where As had 6 Se at 2.52 to 2.84 Å. At a charge of −2, it has 6 Se at 2.78 to 2.83 Å, where As had 6 Se at 2.52 to 2.84 Å, and one As atom has moved 0.9 Å towards the defect's site.", "At a charge of +2 it can rearrange, but the best such structure that was found misses being stable by 0.49 eV where it comes nearest: it has 6 Se at 2.75 to 2.84 Å, where As had 6 Se at 2.52 to 2.84 Å, and lies 0.5 Å off the site, and 2 Se atoms have moved 0.7 Å off their sites, and two Se have formed a bond of 2.40 Å.", "The defect's own relaxation in DD-RSH-CAM gained 0.03 eV at +2, 0.02 eV at 0 and 0.02 eV at −2."]}, "run_times": ["HSE06 single point, with a search for lower states, in our DFT code (50 atoms): 214 s on 8 vCPUs (AMD EPYC).", "HSE06 relaxation, with a search for lower states, in our DFT code, 6 runs (50 atoms): 167 to 780 s each on 8 vCPUs (AMD EPYC, Intel Xeon).", "HSE06 band edges of the host in our DFT code (10 atoms): 22 s on 16 vCPUs (AMD EPYC).", "HSE06 relaxation of the host's own cell in our DFT code (10 atoms): 69 s on 8 vCPUs (AMD EPYC).", "HSE06 band edges of the host in our DFT code (10 atoms): 39 s on 8 vCPUs (AMD EPYC).", "DD-RSH-CAM single point, with a search for lower states, in our DFT code (50 atoms): 234 s on 8 vCPUs (AMD EPYC).", "DD-RSH-CAM relaxation, with a search for lower states, in our DFT code, 5 runs (50 atoms): 208 to 496 s each on 8 vCPUs (AMD EPYC, Intel Xeon).", "DD-RSH-CAM band edges of the host in our DFT code (10 atoms): 30 s on 16 vCPUs (AMD EPYC).", "DD-RSH-CAM relaxation of the host's own cell in our DFT code (10 atoms): 66 s on 8 vCPUs (AMD EPYC).", "DD-RSH-CAM band edges of the host in our DFT code (10 atoms): 181 s on 8 vCPUs (Intel Xeon).", "HSE06 single point of a reference in our DFT code, 2 runs (2 atoms): 20 to 28 s each on 8 vCPUs (AMD EPYC).", "r²SCAN+rVV10 single point, with a search for lower states, in our DFT code, 3 runs (50 atoms): 77 to 160 s each on 8 vCPUs (Intel Xeon).", "r²SCAN+rVV10 single point of a reference in our DFT code, 2 runs (2 atoms): 7 to 9 s each on 8 vCPUs (AMD EPYC, Intel Xeon)."]}